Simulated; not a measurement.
{"material": "amorphous Si₃₆Zn₃₄B₃₀ oxide", "family": "silicate glasses and oxynitrides", "design": {"base": "Zn", "second": "B", "second_percent": 30, "third": "Si", "third_percent": 36, "fourth": null, "fourth_percent": 0, "nitrogen": 0}, "nominal_atomic_percent": {"B": 11.95, "O": 60.16, "Si": 14.34, "Zn": 13.55}, "method": "The learned potential PET-MAD-S 1.6 cooled 6 melts of about 100 atoms (starting temperature 4000 to 4300 K) at 110 to 120 K/ps, with its pressure corrected to DFT's, to 45% of their starting temperature, and then to 300 K in a few ps. r²SCAN+rVV10 then relaxed each glass's atoms and volume at 0 K. Springs kept the hot anions from pairing. So fast a quench leaves more disorder than a real glass has, and the composition may really crystallise or unmix. VASP then calculated the cells in r²SCAN+rVV10 at one k-point, without spin. A cell counts as relaxed if no force is over 0.15 eV/Å. A learned potential proposes how the ions follow a strain or a field, and directions in which it slides are pinned. That can leave one cell's modulus a fifth too high. The moduli are Voigt's averages, an upper bound. Neighbours are counted within 1.32 times the cation's usual distance to its three nearest anions, and their means are over the cations. The mean bond length averages each kind of bond's median. The formation energy is from the elements' crystals and molecules, whose runs had their own cutoff and k-meshes, with no correction. The electrons' responses are plain r²SCAN's. The spectrum is of independent electrons on a finer mesh, with the empty bands raised by HSE06's shift. Tauc's line is fitted where α is 30,000 to 200,000 per cm, and no gap is given where it ends well below the cells' lowest transitions. The index is at 633 nm, from ε∞ in a finite field, with that spectrum's dispersion.", "check_against_measurements": {"summary": "Against measurements on dense films and bulk glasses of oxides and oxynitrides, this method's mean error, and its root-mean-square error in a change, were: density 1% low and 5% (45 cases); Young's modulus 18% low and 21% (29 cases); index 1% high and 3% (34 cases); dielectric constant κ 3% low and 37% (76 cases); Tauc gap 13% low and 23% (31 cases, and 1 with no value). Over amorphous materials of all sorts, they were 1% high and 2% for 50 bond lengths, and 1% high and 13% for 53 coordination numbers. No formation energy or thermal conductivity was compared.", "properties": {"density": {"bar": "met", "least_change_taken_as_resolved": "12%"}, "Young's modulus": {"bar": "missed, with an error in a change of 21% (23% among films), against a bar of 11% and 64% for predicting no change", "least_change_taken_as_resolved": "26%"}, "refractive index": {"bar": "missed, with an error in a change of 4.1% among films, against a bar of 3.5% and 19% for predicting no change", "least_change_taken_as_resolved": "7%"}, "dielectric constant κ": {"bar": "missed, with an error in a change of 37% (45% among films), against a bar of 15% and 90% for predicting no change", "least_change_taken_as_resolved": "57%"}, "Tauc gap": {"bar": "missed, with an error in a change of 23%, against a bar of 9% and 39% for predicting no change", "least_change_taken_as_resolved": "26%"}, "mean bond length": {"bar": "missed, with an error in a change of 2.7% among films, against a bar of 2% and 22% for predicting no change", "least_change_taken_as_resolved": "4%"}, "mean coordination number": {"bar": "missed, with an error in a change of 13% (15% among films), against a bar of 10% and 69% for predicting no change", "least_change_taken_as_resolved": "17%"}}}, "density_g_per_cm3": {"mean": 3.063, "standard_error": 0.043, "cells": 6}, "youngs_modulus_gpa": {"mean": 59.414, "standard_error": 3.261, "cells": 6}, "refractive_index": {"mean": 1.602, "standard_error": 0.01, "cells": 4}, "static_dielectric_constant": {"mean": 6.235, "standard_error": 0.234, "cells": 4}, "tauc_gap_ev": {"mean": 4.796, "standard_error": 0.129, "cells": 4}, "mean_coordination": {"mean": 3.795, "standard_error": 0.026, "cells": 6}, "mean_bond_length_angstrom": {"mean": 1.699, "standard_error": 0.004, "cells": 6}, "formation_energy_ev_per_atom": {"mean": -2.438, "standard_error": 0.004, "cells": 6}, "reuss_lower_bound_on_youngs_modulus_gpa": 52.156, "neighbours": {"B": {"O": {"number": 3.069, "median_distance_angstrom": 1.375}}, "O": {"B": {"number": 0.612, "median_distance_angstrom": 1.375}, "Si": {"number": 0.956, "median_distance_angstrom": 1.625}, "Zn": {"number": 0.945, "median_distance_angstrom": 1.985}}, "Si": {"O": {"number": 4.012, "median_distance_angstrom": 1.625}}, "Zn": {"O": {"number": 4.21, "median_distance_angstrom": 1.985}}}, "spectrum": {"note": "Near and below the gap it includes the defect states that so fast a quench leaves.", "photon_energy_ev": [3.8, 4.3, 4.8, 5.3, 5.8, 6.3, 6.8, 7.3, 7.8], "epsilon_2": [0.0, 0.0, 0.004, 0.039, 0.113, 0.231, 0.36, 0.465, 0.63]}, "notes_on_the_results": {"remarks": ["HSE06's highest filled and lowest empty levels at Γ, which may be a defect's, lie 5.16, 4.58, 4.76, 5.02 eV apart in the cells. It puts the six levels on each side of the gap 1.34 eV further apart, on average, than r²SCAN does.", "Tauc's line is fitted to the cells' mean r²SCAN spectrum of independent electrons, raised by that much, where α is 30,000 to 200,000 cm⁻¹. α first reaches 10,000 cm⁻¹ at 5.55 eV and 100,000 cm⁻¹ at 7.40 eV.", "The cells' own indices are 1.607, 1.626, 1.599, 1.576, and those cells' mean density is 3.106 g/cm³."]}, "run_times": ["melt and quench on the learned potential PET-MAD-S 1.6 (with VASP's single points, to correct its pressure), 6 runs (98 to 103 atoms): 7,804 to 8,849 s each on 4 vCPUs (AMD EPYC).", "r²SCAN+rVV10 relaxation in VASP, 6 runs (98 to 103 atoms): 609 to 1,751 s each on 16 vCPUs (AMD EPYC, Intel Xeon).", "r²SCAN response to a field in VASP, 4 runs (98 to 103 atoms): 1,272 to 2,827 s each on 16 vCPUs (AMD EPYC, Intel Xeon).", "r²SCAN+rVV10 force constants in VASP, 4 runs (98 to 103 atoms): 897 to 1,643 s each on 16 vCPUs (AMD EPYC, Intel Xeon).", "r²SCAN+rVV10 elastic constants in VASP, 6 runs (98 to 103 atoms): 1,740 to 2,563 s each on 16 vCPUs (AMD EPYC, Intel Xeon).", "HSE06 levels in VASP, 4 runs (98 to 103 atoms): 156 to 197 s each on 16 vCPUs (AMD EPYC, Intel Xeon).", "r²SCAN optical spectrum in VASP, 4 runs (98 to 103 atoms): 598 to 772 s each on 16 vCPUs (AMD EPYC, Intel Xeon).", "r²SCAN response to a field in VASP (again, by damped steps, as the Born charges had missed their sum rule) (103 atoms): 2,158 s on 16 vCPUs (AMD EPYC)."]}